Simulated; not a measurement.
{"formula": "Cm4Po3S4", "space_group": "C2/m", "property": "electric field gradients and quadrupole couplings", "method": {"name": "r²SCAN+rVV10", "program": "dft", "known_error": "In our tests on 74 crystals, none a known magnet or with a U, 83 quadrupole couplings lay typically 10% from the measured ones, but small ones can be far off, and in four salts with nearly degenerate d orbitals Fe's Mössbauer splittings were mostly 1.6 to 3 times too large."}, "notes": ["The gradients are for atoms at rest. Vzz is the tensor's principal value of largest size. A coupling is the size of eQVzz/h, for the isotope's tabulated quadrupole moment Q (Stone, IAEA, INDC(NDS)-0833, 2021). A site's number counts its element's sites in the structure's order.", "Spin–orbit coupling is left out, which can move the gradients at and beside Cm and Po. In our tests it moved some heavy elements' by next to nothing, and Bi's in Bi₂Se₃ by over half.", "We haven't compared a gradient at Po1 and Po2 with measurement, so the known error doesn't cover it.", "The gradients are those of the magnetic state, whose order, uneven filling of the orbitals or slight distortion can give a site a gradient or an asymmetry that the structure's symmetry forbids. Where it makes a site's atoms differ, the largest is given. An NQR line leaves out the hyperfine field of that order, which would split it.", "The remaining notes are on the crystal's structure and ground state.", "Nearly all the compounds of Cm and Po from which the hull is built are copies of like elements' compounds, so a missing competing phase is likelier than usual.", "The ground state's two gaps alone don't show whether spin–orbit coupling has inverted the bands.", "Without spin–orbit coupling, the gap in r²SCAN+rVV10 of a compound of Pb, Bi or Po can be far wider than the real one, as it is in PbTe and Bi₂Te₃.", "With spin–orbit coupling a gap in r²SCAN+rVV10 is usually too narrow, unless the bands are inverted, so it needn't be nearer the real one than the gap without.", "r²SCAN+rVV10 can choose the wrong magnetic order, or give one to a crystal that really has none."], "caution": "Some of these results are doubtful; see the notes after them.", "values": {"sites": {"Cm": {"Vzz_1e21_V_per_m2": null}, "Po1": {"Vzz_1e21_V_per_m2": 29.6, "asymmetry": 0.64}, "Po2": {"Vzz_1e21_V_per_m2": 153, "asymmetry": 0.01}, "S1": {"Vzz_1e21_V_per_m2": -0.41, "asymmetry": 0.85, "Vzz_axis": "at 27° to its shortest bond (to Cm)", "isotope": "33S", "quadrupole_coupling_size_MHz": 0.689, "highest_NQR_line_MHz": 0.384}, "S2": {"Vzz_1e21_V_per_m2": -0.94, "asymmetry": 0.1, "Vzz_axis": "at 43° to its shortest bond (to Cm)", "isotope": "33S", "quadrupole_coupling_size_MHz": 1.57, "highest_NQR_line_MHz": 0.787}}}, "structure": {"cell": {"a": 6.842, "b": 14.326, "c": 6.819, "beta": 101.48}, "sites": [["Cm", "8j", 0.2375, 0.3391, 0.7437], ["Po", "2a", 0, 0, 0], ["Po", "4i", 0.3587, 0, 0.6431], ["S", "4g", 0, 0.2768, 0], ["S", "4h", 0, 0.2149, 0.5]], "relaxed_in": "r²SCAN+rVV10", "starting_structure": "a guess, made by putting other elements into another crystal's structure, with its cell estimated from like compounds, by learned potentials and a fit to DFT's volumes"}, "ground_state": {"method": "r²SCAN+rVV10", "program": "dft", "energy_above_hull_meV_per_atom": 3, "magnetic_order": "antiferromagnetic"}, "notes_on_the_results": {"notes": ["In 10²¹ V/m², Vzz comes out as +15.2 (asymmetry 0.53) at Cm. That isn't given as a value, since the f shell may be partly filled, and this calculation can't be relied on for which of its orbitals are filled.", "By Löwdin's projections, S1's p orbital along the axis of Vzz holds 1.55 electrons, and the two across it 1.57 each on average; S2's p orbital along the axis of Vzz holds 1.57 electrons, and the two across it 1.55 each on average. These counts move charge from anions to cations, so they compare only between sites with like neighbours, and to about 0.03 electron. In our tests an imbalance of under 0.2 electron followed the gradient poorly.", "Where the asymmetry is near 1, Vzz's sign and axis say little."]}, "run_times": {"this_property": ["r²SCAN+rVV10 single point with electric field gradients (11 atoms, 135 k-points, spin-polarised): 83 s on 16 vCPUs (Intel Xeon).", "r²SCAN+rVV10 single point (11 atoms, 135 k-points, spin-polarised): 1.7 min on 16 vCPUs (Intel Xeon).", "Together these used 50 vCPU-minutes."]}}